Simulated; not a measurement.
{"formula": "PbNpIrO6", "space_group": "P-31c", "property": "band gap", "method": {"name": "HSE06, without phonons or spin–orbit coupling", "program": "dft", "known_error": "We have no test on such magnets, and in our tests on four magnetic dioxides of actinides HSE06 missed the measured gap by 0.3 eV on average."}, "notes": ["Whether the gap is direct is judged in the zone of the magnetic cell, which is twice as large as the crystal's primitive cell and folds its bands.", "Spin–orbit coupling, which is left out, may narrow this gap.", "In our tests on 186 insulators with lead, it took 0.3 eV off the gap in the median, and up to 1.4.", "HSE06 with spin–orbit coupling isn't set up here for magnets.", "The remaining notes are on the crystal's structure and ground state.", "A partly filled 5f shell has several states in r²SCAN, and a calculation can end in one that is up to 0.1 eV per atom above the lowest, with another gap and another ranking of the magnetic orders.", "The ground state's moments on neptunium are the spins alone, without the orbital moments that spin–orbit coupling brings. The real moments on neptunium, and their order, may be quite different, or they may vanish.", "r²SCAN puts the filled 5f levels of neptunium too high and the empty ones too low, so the real gap may be much wider than r²SCAN's, as it was by 1.5 to 2 eV in our tests of three dioxides.", "The ground state's band edges weren't searched for again with spin–orbit coupling, so its gap with that may be too wide. The ground state's two gaps alone don't show whether spin–orbit coupling has inverted the bands.", "The magnetic orders were compared without spin–orbit coupling, which is strong on Ir, and can change which is lowest.", "r²SCAN can choose the wrong magnetic order, or give one to a crystal that really has none."], "caution": "Some of these results are doubtful; see the notes after them.", "structure": {"cell": {"a": 5.313, "c": 11.091}, "sites": [["Pb", "2b", 0, 0, 0], ["Np", "2c", "1/3", "2/3", 0.25], ["Ir", "2d", "2/3", "1/3", 0.25], ["O", "12i", 0.0127, 0.3667, 0.648]], "relaxed_in": "r²SCAN", "starting_structure": "a calculated one from the Alexandria database"}, "values": {"band_gap_eV": 1.44, "gap_type": "indirect", "least_direct_gap_eV": 1.49, "band_gap_with_spin_orbit_eV": null}, "ground_state": {"method": "r²SCAN", "program": "dft", "energy_above_hull_meV_per_atom": 107, "band_gap_eV": 0.38, "band_gap_with_spin_orbit_eV": 0.21, "magnetic_order": "antiferromagnetic"}, "notes_on_the_results": {"notes": ["HSE06 can hold up moments and open a false gap in a compound of a 4d or 5d metal that is really a metal, as many ruthenates and molybdates are.", "The remaining notes are on the crystal's structure and ground state.", "In its magnetic order, a distortion strains the crystal by up to 1.2% and shifts atoms by up to 0.06 Å, which is averaged out in the structure that is given."]}, "run_times": {"this_property": ["HSE06 single point with band energies, 2 runs (36 atoms, 16 k-points, bands at 9 k-points, spin-polarised): 17 to 25 min each on 32 vCPUs (Intel Xeon).", "PBEsol+U single point, 2 runs (36 atoms, 4 k-points, spin-polarised): 32 to 37 s each on 4 vCPUs (Intel Xeon).", "PBEsol+U search for the lowest filling of the orbitals (36 atoms, 4 k-points, spin-polarised, light settings): 75 s on 4 vCPUs (Intel Xeon).", "Together these used 23 vCPU-hours."]}}